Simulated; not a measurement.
{"series": "A free film of polar orthorhombic (Pca2₁) ZrO2 with (011) faces, at its crystal's own lattice, with 1 × (F⁻ added on the polarisation's positive face and O replaced by F on its negative one) in the cell", "what_changes": "the thickness", "about": "These values are gathered from the members' own records, and the series may have further members that aren't given here. A pair of members is compared in the methods that have both. The methods disagree on it if two put it in opposite orders, each by more than any stated margin, and it's otherwise too close to tell if one is within that margin. Signs are counted likewise. A percentage is null where the mean size is within the margin. Agreement between methods doesn't show that they're right.", "quantities": [{"quantity": "the mean surface energy of its two faces, against free HF and H2O at 0 K, in J/m²", "methods_and_checks": ["Single points, in VASP unless another code is named, on r²SCAN+rVV10 structures that the learned potential PET-MAD searched, at 0 K with static nuclei. One-shot HSE06 is HSE06's energy and levels on r²SCAN+rVV10's orbitals, without self-consistency. It hasn't been checked against measurements. A search with twice the effort, from another seed, found a lower form, by over 0.02 J/m², in 3 of 34 films with an ending or moved ions that keep their phase. The largest gain was 0.09 J/m², or 8% of their mean surface energy. The records give the forms so found, but a film with no such start may have missed as much."], "members": [{"member": "4 layers", "r²SCAN+rVV10": 1.028, "r²SCAN": 0.809, "PBEsol": 0.759, "LDA": 0.94, "one-shot HSE06": 0.726, "HSE06": 0.724}, {"member": "6 layers", "note": "The bare film that its change counts from is only metastable, 0.50 J/m² over one that has left the phase, in r²SCAN+rVV10.", "r²SCAN+rVV10": 1.124, "r²SCAN": 0.899, "PBEsol": 0.85, "LDA": 1.034, "one-shot HSE06": 0.822, "HSE06": 0.819}, {"member": "8 layers", "note": "The bare film that its change counts from is only metastable, 0.37 J/m² over one that has left the phase, in r²SCAN+rVV10.", "r²SCAN+rVV10": 1.121, "r²SCAN": 0.894, "PBEsol": 0.846, "LDA": 1.031, "one-shot HSE06": 0.818, "HSE06": 0.815}, {"member": "12 layers", "note": "The bare film that its change counts from is only metastable, 0.49 J/m² over one that has left the phase, in r²SCAN+rVV10.", "r²SCAN+rVV10": 1.125, "r²SCAN": 0.897, "PBEsol": 0.849, "LDA": 1.033, "one-shot HSE06": 0.823}], "agreement": {"margin": 0.02, "all methods": {"on_each_member's_sign": {"agree": 4, "disagree": 0}, "on_each_pair's_order": {"agree": 3, "disagree": 0, "too_close_to_tell": 3}}, "r²SCAN against r²SCAN+rVV10": {"on_each_member's_sign": {"agree": 4, "disagree": 0}, "on_each_pair's_order": {"agree": 3, "disagree": 0, "too_close_to_tell": 3}, "mean_difference": -0.225, "mean_absolute_difference_as_percent_of_the_mean_size": 20.4, "mean_absolute_difference_in_changes_between_members_as_percent_of_their_mean_size": 9.9}, "PBEsol against r²SCAN+rVV10": {"on_each_member's_sign": {"agree": 4, "disagree": 0}, "on_each_pair's_order": {"agree": 3, "disagree": 0, "too_close_to_tell": 3}, "mean_difference": -0.274, "mean_absolute_difference_as_percent_of_the_mean_size": 24.9, "mean_absolute_difference_in_changes_between_members_as_percent_of_their_mean_size": 7.5}, "LDA against r²SCAN+rVV10": {"on_each_member's_sign": {"agree": 4, "disagree": 0}, "on_each_pair's_order": {"agree": 3, "disagree": 0, "too_close_to_tell": 3}, "mean_difference": -0.09, "mean_absolute_difference_as_percent_of_the_mean_size": 8.2, "mean_absolute_difference_in_changes_between_members_as_percent_of_their_mean_size": 4.1}, "one-shot HSE06 against r²SCAN+rVV10": {"on_each_member's_sign": {"agree": 4, "disagree": 0}, "on_each_pair's_order": {"agree": 3, "disagree": 0, "too_close_to_tell": 3}, "mean_difference": -0.302, "mean_absolute_difference_as_percent_of_the_mean_size": 27.5, "mean_absolute_difference_in_changes_between_members_as_percent_of_their_mean_size": 1.0}, "HSE06 against r²SCAN+rVV10": {"on_each_member's_sign": {"agree": 3, "disagree": 0}, "on_each_pair's_order": {"agree": 2, "disagree": 0, "too_close_to_tell": 1}, "mean_difference": -0.305, "mean_absolute_difference_as_percent_of_the_mean_size": 28.0, "mean_absolute_difference_in_changes_between_members_as_percent_of_their_mean_size": 2.1}}}, {"quantity": "the film's energy over the compound's usual crystal, against free HF and H2O at 0 K, in meV per cation", "methods_and_checks": ["Single points, in VASP unless another code is named, on r²SCAN+rVV10 structures that the learned potential PET-MAD searched, at 0 K with static nuclei. One-shot HSE06 is HSE06's energy and levels on r²SCAN+rVV10's orbitals, without self-consistency. It hasn't been checked against measurements. A search with twice the effort, from another seed, found a lower form, by over 0.02 J/m², in 3 of 34 films with an ending or moved ions that keep their phase. The largest gain was 0.09 J/m², or 8% of their mean surface energy. The records give the forms so found, but a film with no such start may have missed as much."], "members": [{"member": "4 layers", "r²SCAN+rVV10": 641.5, "r²SCAN": 527.3, "PBEsol": 500.5, "LDA": 595.1, "one-shot HSE06": 491.0, "HSE06": 490.0}, {"member": "6 layers", "note": "The bare film that its change counts from is only metastable, 0.50 J/m² over one that has left the phase, in r²SCAN+rVV10.", "r²SCAN+rVV10": 477.3, "r²SCAN": 403.7, "PBEsol": 386.9, "LDA": 447.1, "one-shot HSE06": 385.7, "HSE06": 384.9}, {"member": "8 layers", "note": "The bare film that its change counts from is only metastable, 0.37 J/m² over one that has left the phase, in r²SCAN+rVV10.", "r²SCAN+rVV10": 365.7, "r²SCAN": 313.7, "PBEsol": 302.1, "LDA": 344.5, "one-shot HSE06": 303.8, "HSE06": 303.4}, {"member": "12 layers", "note": "The bare film that its change counts from is only metastable, 0.49 J/m² over one that has left the phase, in r²SCAN+rVV10.", "r²SCAN+rVV10": 256.2, "r²SCAN": 226.5, "PBEsol": 219.3, "LDA": 243.4, "one-shot HSE06": 224.3}], "agreement": {"margin": 3.0, "all methods": {"on_each_member's_sign": {"agree": 4, "disagree": 0}, "on_each_pair's_order": {"agree": 6, "disagree": 0}}, "r²SCAN against r²SCAN+rVV10": {"on_each_member's_sign": {"agree": 4, "disagree": 0}, "on_each_pair's_order": {"agree": 6, "disagree": 0}, "mean_difference": -67.4, "mean_absolute_difference_as_percent_of_the_mean_size": 15.5, "mean_absolute_difference_in_changes_between_members_as_percent_of_their_mean_size": 21.7}, "PBEsol against r²SCAN+rVV10": {"on_each_member's_sign": {"agree": 4, "disagree": 0}, "on_each_pair's_order": {"agree": 6, "disagree": 0}, "mean_difference": -83.0, "mean_absolute_difference_as_percent_of_the_mean_size": 19.1, "mean_absolute_difference_in_changes_between_members_as_percent_of_their_mean_size": 26.8}, "LDA against r²SCAN+rVV10": {"on_each_member's_sign": {"agree": 4, "disagree": 0}, "on_each_pair's_order": {"agree": 6, "disagree": 0}, "mean_difference": -27.6, "mean_absolute_difference_as_percent_of_the_mean_size": 6.4, "mean_absolute_difference_in_changes_between_members_as_percent_of_their_mean_size": 8.7}, "one-shot HSE06 against r²SCAN+rVV10": {"on_each_member's_sign": {"agree": 4, "disagree": 0}, "on_each_pair's_order": {"agree": 6, "disagree": 0}, "mean_difference": -84.0, "mean_absolute_difference_as_percent_of_the_mean_size": 19.3, "mean_absolute_difference_in_changes_between_members_as_percent_of_their_mean_size": 30.4}, "HSE06 against r²SCAN+rVV10": {"on_each_member's_sign": {"agree": 3, "disagree": 0}, "on_each_pair's_order": {"agree": 3, "disagree": 0}, "mean_difference": -102.0, "mean_absolute_difference_as_percent_of_the_mean_size": 20.6, "mean_absolute_difference_in_changes_between_members_as_percent_of_their_mean_size": 32.3}}}, {"quantity": "the film's gap, in eV", "methods_and_checks": ["Single points, in VASP unless another code is named, on r²SCAN+rVV10 structures that the learned potential PET-MAD searched, at 0 K with static nuclei. One-shot HSE06 is HSE06's energy and levels on r²SCAN+rVV10's orbitals, without self-consistency. The crystals' ionisation energies in HSE06, one-shot or self-consistent, against 9 from photoemission on oxides and GaN: 7% off on average (our mark is 10%), and 3 are too large in size; the changes between them are 71% off (mark 50%), and 24 of 27 go the right way. This missed our marks. A search with twice the effort, from another seed, found a lower form, by over 0.02 J/m², in 3 of 34 films with an ending or moved ions that keep their phase. The largest gain was 0.09 J/m², or 8% of their mean surface energy. The records give the forms so found, but a film with no such start may have missed as much. One-shot gaps are wider than self-consistent ones by 10% in TiO2, 32% in CeO2, and within 5% of them in our other compounds that had both."], "members": [{"member": "4 layers", "r²SCAN+rVV10": 4.13, "one-shot HSE06": 5.33, "HSE06": 5.17}, {"member": "6 layers", "note": "The bare film that its change counts from is only metastable, 0.50 J/m² over one that has left the phase, in r²SCAN+rVV10.", "r²SCAN+rVV10": 3.98, "one-shot HSE06": 5.18, "HSE06": 5.01}, {"member": "8 layers", "note": "The bare film that its change counts from is only metastable, 0.37 J/m² over one that has left the phase, in r²SCAN+rVV10.", "r²SCAN+rVV10": 3.93, "one-shot HSE06": 5.13, "HSE06": 4.92}, {"member": "12 layers", "note": "The bare film that its change counts from is only metastable, 0.49 J/m² over one that has left the phase, in r²SCAN+rVV10.", "r²SCAN+rVV10": 3.81, "one-shot HSE06": 5.01}], "agreement": {"margin": 0.05, "all methods": {"on_each_member's_sign": {"agree": 4, "disagree": 0}, "on_each_pair's_order": {"agree": 5, "disagree": 0, "too_close_to_tell": 1}}, "one-shot HSE06 against r²SCAN+rVV10": {"on_each_member's_sign": {"agree": 4, "disagree": 0}, "on_each_pair's_order": {"agree": 5, "disagree": 0, "too_close_to_tell": 1}, "mean_difference": 1.2, "mean_absolute_difference_as_percent_of_the_mean_size": 30.3, "mean_absolute_difference_in_changes_between_members_as_percent_of_their_mean_size": 0.0}, "HSE06 against r²SCAN+rVV10": {"on_each_member's_sign": {"agree": 3, "disagree": 0}, "on_each_pair's_order": {"agree": 2, "disagree": 0, "too_close_to_tell": 1}, "mean_difference": 1.02, "mean_absolute_difference_as_percent_of_the_mean_size": 25.4, "mean_absolute_difference_in_changes_between_members_as_percent_of_their_mean_size": 25.0}}}, {"quantity": "the crystal's ionisation energy through the film's faces, as their mean, in eV", "methods_and_checks": ["Single points, in VASP unless another code is named, on r²SCAN+rVV10 structures that the learned potential PET-MAD searched, at 0 K with static nuclei. One-shot HSE06 is HSE06's energy and levels on r²SCAN+rVV10's orbitals, without self-consistency. The crystals' ionisation energies in HSE06, one-shot or self-consistent, against 9 from photoemission on oxides and GaN: 7% off on average (our mark is 10%), and 3 are too large in size; the changes between them are 71% off (mark 50%), and 24 of 27 go the right way. This missed our marks. A search with twice the effort, from another seed, found a lower form, by over 0.02 J/m², in 3 of 34 films with an ending or moved ions that keep their phase. The largest gain was 0.09 J/m², or 8% of their mean surface energy. The records give the forms so found, but a film with no such start may have missed as much. One-shot gaps are wider than self-consistent ones by 10% in TiO2, 32% in CeO2, and within 5% of them in our other compounds that had both."], "members": [{"member": "4 layers", "r²SCAN+rVV10": 7.53, "one-shot HSE06": 8.28, "HSE06": 8.29}, {"member": "6 layers", "note": "The bare film that its change counts from is only metastable, 0.50 J/m² over one that has left the phase, in r²SCAN+rVV10.", "r²SCAN+rVV10": 7.53, "one-shot HSE06": 8.28, "HSE06": 8.3}, {"member": "8 layers", "note": "The bare film that its change counts from is only metastable, 0.37 J/m² over one that has left the phase, in r²SCAN+rVV10.", "r²SCAN+rVV10": 7.51, "one-shot HSE06": 8.26, "HSE06": 8.27}, {"member": "12 layers", "note": "The bare film that its change counts from is only metastable, 0.49 J/m² over one that has left the phase, in r²SCAN+rVV10.", "r²SCAN+rVV10": 7.5, "one-shot HSE06": 8.25}], "agreement": {"margin": 0.05, "all methods": {"on_each_member's_sign": {"agree": 4, "disagree": 0}, "on_each_pair's_order": {"agree": 0, "disagree": 0, "too_close_to_tell": 6}}, "one-shot HSE06 against r²SCAN+rVV10": {"on_each_member's_sign": {"agree": 4, "disagree": 0}, "on_each_pair's_order": {"agree": 0, "disagree": 0, "too_close_to_tell": 6}, "mean_difference": 0.75, "mean_absolute_difference_as_percent_of_the_mean_size": 10.0, "mean_absolute_difference_in_changes_between_members_as_percent_of_their_mean_size": null}, "HSE06 against r²SCAN+rVV10": {"on_each_member's_sign": {"agree": 3, "disagree": 0}, "on_each_pair's_order": {"agree": 0, "disagree": 0, "too_close_to_tell": 3}, "mean_difference": 0.763, "mean_absolute_difference_as_percent_of_the_mean_size": 10.1, "mean_absolute_difference_in_changes_between_members_as_percent_of_their_mean_size": null}}}, {"quantity": "the mean surface stress, in N/m", "methods_and_checks": ["Single points, in VASP unless another code is named, on r²SCAN+rVV10 structures that the learned potential PET-MAD searched, at 0 K with static nuclei. One-shot HSE06 is HSE06's energy and levels on r²SCAN+rVV10's orbitals, without self-consistency. It hasn't been checked against measurements. A search with twice the effort, from another seed, found a lower form, by over 0.02 J/m², in 3 of 34 films with an ending or moved ions that keep their phase. The largest gain was 0.09 J/m², or 8% of their mean surface energy. The records give the forms so found, but a film with no such start may have missed as much."], "members": [{"member": "4 layers", "r²SCAN+rVV10": 1.32}, {"member": "6 layers", "note": "The bare film that its change counts from is only metastable, 0.50 J/m² over one that has left the phase, in r²SCAN+rVV10.", "r²SCAN+rVV10": 1.68}, {"member": "8 layers", "note": "The bare film that its change counts from is only metastable, 0.37 J/m² over one that has left the phase, in r²SCAN+rVV10.", "r²SCAN+rVV10": 1.72}, {"member": "12 layers", "note": "The bare film that its change counts from is only metastable, 0.49 J/m² over one that has left the phase, in r²SCAN+rVV10.", "r²SCAN+rVV10": 1.8}]}, {"quantity": "the vacuum's level beside the polarisation's negative face, over that beside its positive one, in eV", "methods_and_checks": ["Single points, in VASP unless another code is named, on r²SCAN+rVV10 structures that the learned potential PET-MAD searched, at 0 K with static nuclei. One-shot HSE06 is HSE06's energy and levels on r²SCAN+rVV10's orbitals, without self-consistency. It hasn't been checked against measurements. A search with twice the effort, from another seed, found a lower form, by over 0.02 J/m², in 3 of 34 films with an ending or moved ions that keep their phase. The largest gain was 0.09 J/m², or 8% of their mean surface energy. The records give the forms so found, but a film with no such start may have missed as much."], "members": [{"member": "4 layers", "r²SCAN+rVV10": -1.8, "r²SCAN": -1.8, "PBEsol": -1.68, "LDA": -1.67}, {"member": "6 layers", "note": "The bare film that its change counts from is only metastable, 0.50 J/m² over one that has left the phase, in r²SCAN+rVV10.", "r²SCAN+rVV10": -1.86, "r²SCAN": -1.87, "PBEsol": -1.74, "LDA": -1.73}, {"member": "8 layers", "note": "The bare film that its change counts from is only metastable, 0.37 J/m² over one that has left the phase, in r²SCAN+rVV10.", "r²SCAN+rVV10": -1.96, "r²SCAN": -1.97, "PBEsol": -1.83, "LDA": -1.81}, {"member": "12 layers", "note": "The bare film that its change counts from is only metastable, 0.49 J/m² over one that has left the phase, in r²SCAN+rVV10.", "r²SCAN+rVV10": -2.08, "r²SCAN": -2.09, "PBEsol": -1.92, "LDA": -1.91}], "agreement": {"margin": 0.05, "all methods": {"on_each_member's_sign": {"agree": 4, "disagree": 0}, "on_each_pair's_order": {"agree": 6, "disagree": 0}}, "r²SCAN against r²SCAN+rVV10": {"on_each_member's_sign": {"agree": 4, "disagree": 0}, "on_each_pair's_order": {"agree": 6, "disagree": 0}, "mean_difference": -0.0075, "mean_absolute_difference_as_percent_of_the_mean_size": 0.4, "mean_absolute_difference_in_changes_between_members_as_percent_of_their_mean_size": 3.2}, "PBEsol against r²SCAN+rVV10": {"on_each_member's_sign": {"agree": 4, "disagree": 0}, "on_each_pair's_order": {"agree": 6, "disagree": 0}, "mean_difference": 0.133, "mean_absolute_difference_as_percent_of_the_mean_size": 6.9, "mean_absolute_difference_in_changes_between_members_as_percent_of_their_mean_size": 13.8}, "LDA against r²SCAN+rVV10": {"on_each_member's_sign": {"agree": 4, "disagree": 0}, "on_each_pair's_order": {"agree": 6, "disagree": 0}, "mean_difference": 0.145, "mean_absolute_difference_as_percent_of_the_mean_size": 7.5, "mean_absolute_difference_in_changes_between_members_as_percent_of_their_mean_size": 14.9}}}, {"quantity": "the polar shift in the film's middle, as a percentage of the crystal's", "methods_and_checks": ["Single points, in VASP unless another code is named, on r²SCAN+rVV10 structures that the learned potential PET-MAD searched, at 0 K with static nuclei. One-shot HSE06 is HSE06's energy and levels on r²SCAN+rVV10's orbitals, without self-consistency. It hasn't been checked against measurements. A search with twice the effort, from another seed, found a lower form, by over 0.02 J/m², in 3 of 34 films with an ending or moved ions that keep their phase. The largest gain was 0.09 J/m², or 8% of their mean surface energy. The records give the forms so found, but a film with no such start may have missed as much."], "members": [{"member": "4 layers", "r²SCAN+rVV10": 111.0}, {"member": "6 layers", "note": "The bare film that its change counts from is only metastable, 0.50 J/m² over one that has left the phase, in r²SCAN+rVV10.", "r²SCAN+rVV10": 108.0}, {"member": "8 layers", "note": "The bare film that its change counts from is only metastable, 0.37 J/m² over one that has left the phase, in r²SCAN+rVV10.", "r²SCAN+rVV10": 105.0}, {"member": "12 layers", "note": "The bare film that its change counts from is only metastable, 0.49 J/m² over one that has left the phase, in r²SCAN+rVV10.", "r²SCAN+rVV10": 103.0}]}, {"quantity": "the energy of the change from the bare film, against free HF and H2O at 0 K, in eV for each pair of charges", "methods_and_checks": ["Single points, in VASP unless another code is named, on r²SCAN+rVV10 structures that the learned potential PET-MAD searched, at 0 K with static nuclei. One-shot HSE06 is HSE06's energy and levels on r²SCAN+rVV10's orbitals, without self-consistency. It hasn't been checked against measurements. A search with twice the effort, from another seed, found a lower form, by over 0.02 J/m², in 3 of 34 films with an ending or moved ions that keep their phase. The largest gain was 0.09 J/m², or 8% of their mean surface energy. The records give the forms so found, but a film with no such start may have missed as much."], "members": [{"member": "6 layers", "note": "The bare film that its change counts from is only metastable, 0.50 J/m² over one that has left the phase, in r²SCAN+rVV10.", "r²SCAN+rVV10": -4.175, "r²SCAN": -4.091, "PBEsol": -3.846, "LDA": -4.157, "one-shot HSE06": -3.898, "HSE06": -3.906}, {"member": "8 layers", "note": "The bare film that its change counts from is only metastable, 0.37 J/m² over one that has left the phase, in r²SCAN+rVV10.", "r²SCAN+rVV10": -3.853, "r²SCAN": -3.762, "PBEsol": -3.434, "LDA": -3.64, "one-shot HSE06": -3.539, "HSE06": -3.542}, {"member": "12 layers", "note": "The bare film that its change counts from is only metastable, 0.49 J/m² over one that has left the phase, in r²SCAN+rVV10.", "r²SCAN+rVV10": -4.853, "r²SCAN": -4.744, "PBEsol": -4.457, "LDA": -4.763, "one-shot HSE06": -4.507}], "agreement": {"margin": 0.03, "all methods": {"on_each_member's_sign": {"agree": 3, "disagree": 0}, "on_each_pair's_order": {"agree": 3, "disagree": 0}}, "r²SCAN against r²SCAN+rVV10": {"on_each_member's_sign": {"agree": 3, "disagree": 0}, "on_each_pair's_order": {"agree": 3, "disagree": 0}, "mean_difference": 0.0947, "mean_absolute_difference_as_percent_of_the_mean_size": 2.2, "mean_absolute_difference_in_changes_between_members_as_percent_of_their_mean_size": 2.5}, "PBEsol against r²SCAN+rVV10": {"on_each_member's_sign": {"agree": 3, "disagree": 0}, "on_each_pair's_order": {"agree": 3, "disagree": 0}, "mean_difference": 0.381, "mean_absolute_difference_as_percent_of_the_mean_size": 8.9, "mean_absolute_difference_in_changes_between_members_as_percent_of_their_mean_size": 9.0}, "LDA against r²SCAN+rVV10": {"on_each_member's_sign": {"agree": 3, "disagree": 0}, "on_each_pair's_order": {"agree": 3, "disagree": 0}, "mean_difference": 0.107, "mean_absolute_difference_as_percent_of_the_mean_size": 2.5, "mean_absolute_difference_in_changes_between_members_as_percent_of_their_mean_size": 19.5}, "one-shot HSE06 against r²SCAN+rVV10": {"on_each_member's_sign": {"agree": 3, "disagree": 0}, "on_each_pair's_order": {"agree": 3, "disagree": 0}, "mean_difference": 0.312, "mean_absolute_difference_as_percent_of_the_mean_size": 7.3, "mean_absolute_difference_in_changes_between_members_as_percent_of_their_mean_size": 6.9}, "HSE06 against r²SCAN+rVV10": {"on_each_member's_sign": {"agree": 2, "disagree": 0}, "on_each_pair's_order": {"agree": 1, "disagree": 0}, "mean_difference": 0.29, "mean_absolute_difference_as_percent_of_the_mean_size": 7.2, "mean_absolute_difference_in_changes_between_members_as_percent_of_their_mean_size": 13.0}}}]}